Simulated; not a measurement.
{"material": "amorphous Nb₅₅Si₃₈Bi₇ oxide", "family": "optical oxide films and glasses", "design": {"base": "Nb", "second": "Bi", "second_percent": 7, "third": "Si", "third_percent": 38, "fourth": null, "fourth_percent": 0}, "nominal_atomic_percent": {"Bi": 2.16, "Nb": 16.98, "O": 69.14, "Si": 11.73}, "method": "One cell of this glass, which learned potentials quenched from the melt and DFT then relaxed. One cell's values scatter about the glass's. Springs kept the hot anions from pairing. So fast a quench leaves more disorder than a real glass has, and the composition may really crystallise or unmix. VASP then calculated the cells in r²SCAN+rVV10 at one k-point, without spin. A cell counts as relaxed if no force is over 0.15 eV/Å. A learned potential proposes how the ions follow a strain or a field, and directions in which it slides are pinned. That can leave one cell's modulus a fifth too high. The moduli are Voigt's averages, an upper bound. Neighbours are counted within 1.32 times the cation's usual distance to its three nearest anions, and their means are over the cations. The mean bond length averages each kind of bond's median. The formation energy is from the elements' crystals and molecules, whose runs had their own cutoff and k-meshes, with no correction. The electrons' responses are plain r²SCAN's. The spectrum is of independent electrons on a finer mesh, with the empty bands raised by HSE06's shift. Tauc's line is fitted where α is 30,000 to 200,000 per cm, and no gap is given where it ends well below the cells' lowest transitions. The index is at 633 nm, from ε∞ in a finite field, with that spectrum's dispersion.", "check_against_measurements": {"summary": "Against measurements on dense films and bulk glasses of oxides and oxynitrides, this method's mean error, and its root-mean-square error in a change, were: density 1% low and 5% (45 cases); Young's modulus 18% low and 21% (29 cases); index 1% high and 3% (34 cases); dielectric constant κ 3% low and 37% (76 cases); Tauc gap 13% low and 23% (31 cases, and 1 with no value). Over amorphous materials of all sorts, they were 1% high and 2% for 50 bond lengths, and 1% high and 13% for 53 coordination numbers. No formation energy or thermal conductivity was compared.", "properties": {"density": {"bar": "met", "least_change_taken_as_resolved": "12%"}, "Young's modulus": {"bar": "missed, with an error in a change of 21% (23% among films), against a bar of 11% and 64% for predicting no change", "least_change_taken_as_resolved": "26%"}, "refractive index": {"bar": "missed, with an error in a change of 4.1% among films, against a bar of 3.5% and 19% for predicting no change", "least_change_taken_as_resolved": "7%"}, "dielectric constant κ": {"bar": "missed, with an error in a change of 37% (45% among films), against a bar of 15% and 90% for predicting no change", "least_change_taken_as_resolved": "57%"}, "Tauc gap": {"bar": "missed, with an error in a change of 23%, against a bar of 9% and 39% for predicting no change", "least_change_taken_as_resolved": "26%"}, "mean bond length": {"bar": "missed, with an error in a change of 2.7% among films, against a bar of 2% and 22% for predicting no change", "least_change_taken_as_resolved": "4%"}, "mean coordination number": {"bar": "missed, with an error in a change of 13% (15% among films), against a bar of 10% and 69% for predicting no change", "least_change_taken_as_resolved": "17%"}}}, "atoms_in_the_cell": {"Bi": 2, "Nb": 18, "O": 72, "Si": 12}, "density_g_per_cm3": 3.597, "youngs_modulus_gpa": 48.184, "mean_coordination": 4.594, "mean_bond_length_angstrom": 1.833, "formation_energy_ev_per_atom": -2.805, "bulk_modulus_gpa": 33.354, "shear_modulus_gpa": 19.132, "failures": [], "structure_from_the_learned_potential": {"cubic_cell_side_angstrom": 11.853, "positions_angstrom": {"Bi": [[10.355, 1.352, 0.793], [6.723, 9.791, 2.799]], "Nb": [[8.733, 4.496, 1.417], [0.29, 5.576, 0.394], [8.158, 10.693, 5.708], [0.965, 2.378, 4.726], [3.613, 7.307, 0.037], [5.169, 4.613, 1.877], [1.436, 8.859, 4.635], [5.015, 8.828, 8.813], [11.169, 11.834, 7.138], [0.577, 6.282, 8.777], [4.779, 0.442, 10.129], [0.939, 11.545, 2.593], [0.483, 9.203, 11.498], [3.921, 10.332, 1.134], [2.022, 10.86, 8.549], [5.548, 3.427, 7.637], [2.479, 2.547, 0.421], [5.861, 3.237, 11.078]], "O": [[11.162, 0.604, 2.593], [9.644, 6.96, 5.276], [7.941, 6.736, 7.253], [4.262, 1.956, 11.458], [7.921, 8.801, 5.545], [11.802, 1.426, 5.849], [1.932, 2.272, 10.41], [9.657, 4.926, 3.072], [7.851, 3.988, 11.237], [0.815, 7.892, 9.485], [5.254, 8.607, 6.925], [0.921, 10.693, 6.981], [1.79, 1.075, 1.215], [5.383, 9.365, 4.316], [7.101, 6.38, 4.802], [2.668, 10.525, 2.488], [7.512, 11.271, 4.053], [6.269, 2.241, 6.657], [1.015, 3.775, 0.541], [10.585, 9.496, 10.806], [10.036, 11.143, 5.821], [3.547, 3.554, 1.683], [1.859, 1.077, 3.833], [3.158, 9.397, 8.399], [0.029, 7.514, 0.299], [8.316, 10.58, 10.056], [6.698, 7.98, 9.194], [3.621, 3.377, 7.752], [0.235, 7.891, 5.763], [1.983, 3.596, 5.771], [4.26, 7.583, 10.154], [0.358, 10.438, 1.046], [4.837, 8.715, 0.94], [10.472, 10.719, 8.505], [8.831, 11.784, 0.52], [11.062, 6.226, 7.439], [7.281, 11.283, 7.058], [2.183, 6.128, 11.764], [0.189, 5.645, 2.301], [9.179, 3.653, 8.928], [3.452, 0.271, 8.759], [0.798, 0.785, 8.489], [11.603, 5.401, 4.936], [7.101, 5.342, 1.706], [0.06, 5.316, 10.226], [4.548, 6.928, 5.02], [6.629, 4.312, 9.121], [5.414, 10.489, 9.436], [5.484, 2.126, 9.358], [1.712, 7.856, 3.281], [5.562, 4.937, 6.426], [8.799, 1.351, 10.186], [9.244, 8.457, 8.767], [8.962, 2.678, 1.629], [11.179, 2.333, 9.977], [2.446, 8.832, 0.187], [3.095, 9.075, 5.514], [6.104, 3.052, 1.086], [2.076, 5.591, 7.733], [4.905, 4.698, 11.32], [10.177, 5.155, 0.407], [5.303, 4.722, 3.768], [4.419, 6.27, 1.481], [0.969, 3.362, 8.179], [6.525, 0.417, 11.052], [1.221, 10.472, 10.146], [5.384, 11.138, 1.948], [8.536, 6.111, 9.713], [3.712, 11.31, 11.401], [11.757, 3.321, 3.488], [0.488, 10.417, 4.022], [10.036, 1.417, 7.799]], "Si": [[11.095, 6.626, 5.864], [9.764, 2.171, 9.178], [2.21, 4.005, 7.346], [8.126, 7.21, 5.727], [8.089, 7.331, 8.745], [5.622, 5.715, 5.018], [8.09, 0.066, 10.935], [0.803, 2.193, 9.296], [11.227, 4.871, 3.452], [4.612, 8.505, 5.418], [8.123, 4.562, 9.733], [9.64, 9.812, 9.546]]}}, "structure_relaxed_by_dft": {"cubic_cell_side_angstrom": 11.823, "positions_angstrom": {"Bi": [[10.402, 1.393, 0.75], [6.716, 9.731, 2.812]], "Nb": [[8.7, 4.471, 1.412], [0.28, 5.547, 0.399], [8.094, 10.698, 5.717], [1.007, 2.402, 4.685], [3.649, 7.223, 0.024], [5.153, 4.587, 1.912], [1.369, 8.874, 4.754], [5.015, 8.763, 8.793], [11.151, 11.814, 7.079], [0.569, 6.262, 8.746], [4.792, 0.426, 10.088], [0.976, 11.513, 2.597], [0.506, 9.183, 11.456], [3.923, 10.247, 1.087], [2.03, 10.829, 8.51], [5.533, 3.405, 7.629], [2.474, 2.527, 0.405], [5.828, 3.272, 11.043]], "O": [[11.161, 0.593, 2.552], [9.578, 6.913, 5.272], [7.888, 6.737, 7.248], [4.254, 1.981, 11.398], [7.896, 8.805, 5.523], [0.013, 1.416, 5.808], [1.934, 2.298, 10.354], [9.615, 4.923, 3.061], [7.841, 3.997, 11.212], [0.788, 7.881, 9.449], [5.249, 8.526, 6.909], [0.932, 10.65, 6.931], [1.768, 1.047, 1.16], [5.322, 9.259, 4.275], [7.017, 6.4, 4.799], [2.679, 10.493, 2.443], [7.384, 11.272, 4.09], [6.216, 2.222, 6.613], [0.993, 3.741, 0.546], [10.568, 9.468, 10.788], [9.974, 11.135, 5.796], [3.534, 3.521, 1.679], [1.906, 1.112, 3.779], [3.158, 9.379, 8.383], [0.061, 7.475, 0.273], [8.313, 10.56, 10.015], [6.721, 7.996, 9.218], [3.606, 3.371, 7.775], [0.164, 7.875, 5.851], [2.026, 3.622, 5.727], [4.246, 7.505, 10.076], [0.389, 10.368, 1.062], [4.879, 8.636, 0.895], [10.484, 10.721, 8.487], [8.867, 11.789, 0.484], [10.978, 6.138, 7.454], [7.256, 11.266, 7.109], [2.199, 6.083, 11.767], [0.19, 5.645, 2.304], [9.152, 3.669, 8.872], [3.463, 0.266, 8.713], [0.809, 0.789, 8.446], [11.56, 5.386, 4.939], [7.061, 5.326, 1.721], [0.085, 5.284, 10.196], [4.442, 6.859, 5.034], [6.611, 4.332, 9.1], [5.383, 10.443, 9.412], [5.512, 2.124, 9.339], [1.623, 7.875, 3.391], [5.549, 4.924, 6.448], [8.75, 1.372, 10.107], [9.261, 8.451, 8.711], [8.948, 2.661, 1.621], [11.145, 2.332, 9.927], [2.483, 8.764, 0.166], [3.063, 9.057, 5.572], [6.088, 3.044, 1.071], [2.082, 5.611, 7.69], [4.884, 4.749, 11.305], [10.149, 5.136, 0.413], [5.273, 4.66, 3.799], [4.39, 6.242, 1.554], [0.955, 3.38, 8.122], [6.517, 0.4, 11.03], [1.24, 10.46, 10.129], [5.379, 11.061, 1.897], [8.541, 6.118, 9.701], [3.719, 11.307, 11.377], [11.715, 3.309, 3.466], [0.504, 10.452, 4.069], [10.021, 1.434, 7.728]], "Si": [[11.019, 6.581, 5.891], [9.735, 2.182, 9.112], [2.219, 4.021, 7.312], [8.066, 7.208, 5.718], [8.096, 7.337, 8.731], [5.562, 5.69, 5.031], [8.092, 0.082, 10.888], [0.804, 2.206, 9.241], [11.187, 4.865, 3.448], [4.557, 8.441, 5.416], [8.11, 4.573, 9.705], [9.648, 9.8, 9.511]]}}, "run_times": ["melt and quench on the learned potential PET-MAD-S 1.6 (with VASP's single points, to correct its pressure), 6 runs (97 to 104 atoms): 6,384 to 11,569 s each on 4 vCPUs (AMD EPYC).", "r²SCAN+rVV10 relaxation in VASP, 6 runs (97 to 104 atoms): 627 to 2,889 s each on 16 vCPUs (AMD EPYC, Intel Xeon).", "r²SCAN response to a field in VASP, with no result: 6,718 s on 16 vCPUs (Intel Xeon).", "r²SCAN+rVV10 elastic constants in VASP, 6 runs (97 to 104 atoms): 944 to 1,423 s each on 16 vCPUs (AMD EPYC, Intel Xeon).", "HSE06 levels in VASP, 4 runs (97 to 104 atoms): 254 to 413 s each on 16 vCPUs (AMD EPYC, Intel Xeon).", "r²SCAN optical spectrum in VASP, 4 runs (97 to 104 atoms): 914 to 1,332 s each on 16 vCPUs (AMD EPYC).", "r²SCAN response to a field in VASP, 3 runs (97 to 104 atoms): 3,254 to 6,627 s each on 16 vCPUs (AMD EPYC).", "r²SCAN response to a field in VASP (again, by damped steps, as the Born charges had missed their sum rule), 2 runs (97 to 100 atoms): 4,919 to 4,959 s each on 16 vCPUs (AMD EPYC).", "r²SCAN+rVV10 force constants in VASP, 3 runs (97 to 104 atoms): 721 to 1,517 s each on 16 vCPUs (AMD EPYC, Intel Xeon)."]}